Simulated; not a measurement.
{"property": "core-level binding energies and their shifts (XPS)", "surface": "amorphous Ta₂O₅ with 4.7 OH per nm²", "species": "EtSH (ethanethiol), adsorbed whole. Its S is bonded to 1 Ta of the surface.", "structure_from": "r²SCAN+rVV10 in our DFT code relaxed it, after a search with a learned potential. It's the lowest structure found in which the adsorbate stays whole, and its reactions, which may lead lower, weren't searched for. In that functional it lies at -0.91 eV from the clean slab and the free adsorbate.", "series": ["Core levels after adsorption of EtSH on hydroxylated amorphous oxides, changing the oxide"], "slab": "The slab was cut from a glass that the learned potential PET-MAD-S 1.6 quenched from the melt, and that r²SCAN+rVV10 relaxed to zero stress. Its lower part is held, and carries three split water molecules. That potential placed the water, and annealed the slab, and r²SCAN+rVV10 then chose among several forms. Here its cell has 66 O, 24 Ta, 18 H, 2 C and S in all, on 1.27 nm², which makes 0.79 of the added species per nm². This is one patch of 1.3 nm² of one glass, whose sites differ from each other and from other patches'. The clean face is metastable, as a rearranged form of a slab of 102 atoms lies about 1.0 eV lower in r²SCAN+rVV10.", "definition": "A binding energy is the energy that takes one electron out of that atom's core shell, with the other electrons relaxed and the nuclei held, as in the main line of an X-ray photoelectron spectrum (XPS). It counts from the clean face's vacuum level, with the substrate's own lines held where they are on the clean face, as spectra are aligned in practice. A measured spectrum counts from the sample's Fermi level, and so lies several eV lower, so it's the distances between the lines here, the substrate's included, that compare with one. A shift is this line less the other, so that a positive one is a higher binding energy. Its initial-state part is the change in the depth of the shell's Kohn–Sham level without a hole, and its final-state part is the rest, which is negative where the hole is better screened. Satellites, multiplets and vibrations are left out.", "method": "Plane-wave PAW DFT in VASP 6.6.1, in r²SCAN, HSE06 and PBEsol, all on that one structure, with a cutoff of 450 eV, real-space projectors, Gaussian smearing of 0.05 eV, the Γ point, and the Coulomb kernel cut off across the vacuum. The PAW files are O, Ta_pv, H, C and S_GW. Each energy is the difference of two self-consistent total energies, with and without the hole (ΔSCF). The hole is spherical and has no spin, and the rest of the core is frozen. The runs have no spin. The electron leaves the slab. Our own classical correction turns the thin slab, with a hole in every cell, into a thick solid with one hole. It treats the hole as a charge in a layered dielectric (after Komsa and Pasquarello, Phys. Rev. Lett. 110, 095505, 2013), whose permittivity is the slab's own answer to a field in r²SCAN. With a hole the bands' fillings are held, with few or no empty bands, so VASP's warnings of too few bands and of their order are expected. The energy is minimised until a step gains under 3 meV, or for at most 16 steps (twice, if those still gain over 30), in PBEsol from the ground state's orbitals, and then in each other functional from the last one's. That aims at the state which grows out of the ground state, though where the hole pulls an empty level down, electrons can drift into it. Charges are Bader's, from critic2, and count the hole's own. They're only a rough guide to a shift, since a hole makes its atom's basin swell, and the border between two atoms of one element moves easily. So a species' gain of Bader electrons overstates what the hole draws from the slab, most of all where its atom is bonded to the surface. A bond here is a distance within about 0.4 Å of the sum of two covalent radii.", "scale": "The calculation gives only differences, so each functional is made to match one measured line of each element, which no shift depends on: S 2p3/2 at 170.2 eV in H2S gas (as given by Jolly, 1980); C 1s at 290.84 eV in CH4 gas (as given by Wang and Chong, 2025); Ta 4f7/2 at 21.6 eV from the Fermi level in tantalum (as given by the X-Ray Data Booklet), with HSE06 made to match r²SCAN on TaCl5 gas instead; O 1s at 539.9 eV in H2O gas (as given by Ozaki et al., 2016). ", "known_errors": "Our lab check was on OH, water and small molecules on oxides, half of them on TiO₂. r²SCAN missed 14 measured shifts between two lines of one element in one sample by 0.30 eV on average, or 11% of their mean size (HSE06 by 0.31 eV and PBEsol by 0.29 eV), and by 1.1 at most, and had the right sign in 14 of the 14 of 0.2 eV or more. It missed 4 distances between lines of unlike elements by 0.34 eV on average, or 0.16% (HSE06 by 0.26 eV and PBEsol by 0.53 eV), and by 0.5 at most. That met our own marks. It had no case like this one, with such a species on this sort of substrate, so these values' errors may be larger. A transition metal's own line in a compound is less sure: r²SCAN missed 6 measured shifts of Ti, Cr, Fe and Co between gases by 0.45 eV on average, or 18% (HSE06 by 0.30 eV). The scale of Ta is set in a metallic crystal, and carries over to other materials less well. On such scales r²SCAN's binding energies of gases were off from measurements by -0.1 to +0.1 eV for Sn, -1.2 to -0.3 eV for Ti, -1.1 to -0.3 eV for Cr, +0.3 to +0.4 eV for Fe and +0.2 to +0.9 eV for Co (at most 0.3%), and no other element was tested. A distance between such a line and another element's has that error too, and shifts between like compounds should be surer. On the molecules by which we chose the PAW files, r²SCAN's shifts differed on average from those of all-electron PySCF, whose whole core relaxes, by 0.29 eV for S (6%; 6 molecules; 0.05 eV in the final-state part alone), 0.05 eV for C (1%; 10 molecules; 0.03 eV in the final-state part alone), 0.19 eV for Ta (6%; 3 molecules; 0.07 eV in the final-state part alone) and 0.03 eV for O (2%; 8 molecules; 0.05 eV in the final-state part alone). In tests on a few insulators and semiconductors, a line moved by 0.03 eV on average and 0.16 at most with the holes twice as far apart, at the same coverage (21 holes, in PBEsol); by 0.03 eV on average and 0.10 at most with a thicker slab (9 holes, in PBEsol); by 0.01 eV on average and 0.08 at most with a finer k-mesh (15 holes, in PBEsol); by 0.03 eV on average and 0.13 at most with a cutoff of 600 eV and exact projectors (9 holes, in r²SCAN). Between our thin slabs of one compound, the distance of the substrate's own lines from each other varies by up to about 0.4 eV (0.7 in SrTiO₃). No shift of a surface species from a free molecule was checked against measurements, and such a one also has the error of the face's vacuum level. The lines are for this coverage, and include the field of the species in the other cells. In three PBEsol tests outside metals, a quarter of the coverage moved a line by 0.14 to 0.37 eV, or 14 to 27% of the species' change to the vacuum level. A line also depends on its structure: bonds 0.02 Å shorter moved one molecule's Hf 4f by 0.22 eV.", "substrate": {"about": "Its own lines are of a hole on one atom near the clean slab's middle, which is only 6 Å under its outermost atoms, moved by their initial-state shifts to the mean of that element's atoms there.", "binding_energy_eV": {"Ta 4f7/2": {"r²SCAN": 31.09, "HSE06": 31.19, "PBEsol": 30.48}, "O 1s": {"r²SCAN": 535.23, "HSE06": 535.32, "PBEsol": 535.34}}, "standard_deviation_of_those_atoms'_levels_in_r²SCAN_eV": {"Ta": 0.24, "O": 0.39}, "electronic_permittivity_in_the_slab's_middle_in_r²SCAN": 4.7, "change_of_the_vacuum_level_from_the_clean_face's_in_r²SCAN_eV": -0.29}, "lines": [{"line": "S 2p3/2", "atom": "S1", "which_is": "S in EtSH, bonded to H and C, and to Ta of the surface", "atoms_like_it_with_itself": 1, "bond_lengths_ang": {"H": [1.34], "C": [1.83], "surface Ta": [2.86]}, "height_over_the_clean_face's_outermost_heavy_atom_ang": -1.3, "binding_energy_eV": {"r²SCAN": 168.51, "HSE06": 168.58, "PBEsol": 168.49}, "shifts": [{"from": "free EtSH's S bonded to H and C", "eV": {"r²SCAN": -0.67, "HSE06": -0.62, "PBEsol": -0.73}, "initial-state_part_in_r²SCAN_eV": 0.88, "final-state_part_in_r²SCAN_eV": -1.55}], "in_r²SCAN": {"bader_charge_without_and_with_the_hole_e": [-0.01, -0.04], "species'_gain_of_bader_electrons_with_the_hole": 0.17, "correction_for_the_hole's_images_already_included_eV": 2.49}}, {"line": "C 1s", "atom": "C2", "which_is": "C in EtSH, bonded to 2 H, C and S", "atoms_like_it_with_itself": 1, "bond_lengths_ang": {"H": [1.09, 1.09], "C": [1.52], "S": [1.83]}, "height_over_the_clean_face's_outermost_heavy_atom_ang": -0.5, "binding_energy_eV": {"r²SCAN": 290.48, "HSE06": 290.53, "PBEsol": 290.44}, "shifts": [{"from": "free EtSH's C bonded to 2 H, C and S", "eV": {"r²SCAN": -1.06, "HSE06": -1.02, "PBEsol": -1.14}, "initial-state_part_in_r²SCAN_eV": 0.23, "final-state_part_in_r²SCAN_eV": -1.29}], "in_r²SCAN": {"bader_charge_without_and_with_the_hole_e": [-0.11, -1.09], "species'_gain_of_bader_electrons_with_the_hole": 0.13, "correction_for_the_hole's_images_already_included_eV": 2.56}}, {"line": "C 1s", "atom": "C3", "which_is": "C in EtSH, bonded to 3 H and C", "atoms_like_it_with_itself": 1, "bond_lengths_ang": {"H": [1.09, 1.09, 1.09], "C": [1.52]}, "height_over_the_clean_face's_outermost_heavy_atom_ang": -1.3, "binding_energy_eV": {"r²SCAN": 289.63, "HSE06": 289.65, "PBEsol": 289.57}, "shifts": [{"from": "free EtSH's C bonded to 3 H and C", "eV": {"r²SCAN": -1.27, "HSE06": -1.26, "PBEsol": -1.35}, "initial-state_part_in_r²SCAN_eV": 0.03, "final-state_part_in_r²SCAN_eV": -1.3}], "in_r²SCAN": {"bader_charge_without_and_with_the_hole_e": [-0.01, -1.13], "species'_gain_of_bader_electrons_with_the_hole": 0.1, "correction_for_the_hole's_images_already_included_eV": 2.49}}, {"line": "Ta 4f7/2", "atom": "Ta4", "which_is": "surface Ta bonded to 5 O, and to S of the species", "atoms_like_it_with_itself": 1, "bond_lengths_ang": {"O": [1.86, 1.95, 1.95, 1.97, 1.99], "species S": [2.86]}, "height_over_the_clean_face's_outermost_heavy_atom_ang": -3.8, "binding_energy_eV": {"r²SCAN": 30.75, "HSE06": 30.81, "PBEsol": 30.16}, "shifts": [{"from": "the substrate's own line", "eV": {"r²SCAN": -0.34, "HSE06": -0.38, "PBEsol": -0.32}, "initial-state_part_in_r²SCAN_eV": -0.29, "final-state_part_in_r²SCAN_eV": -0.05}], "in_r²SCAN": {"bader_charge_without_and_with_the_hole_e": [2.88, 2.75], "correction_for_the_hole's_images_already_included_eV": 2.21}}], "agreement_of_the_functionals": {"shifts_whose_sign_they_agree_on": 4, "shifts_whose_sign_they_disagree_on": 0, "their_mean_span": "0.10 eV, or 12% of the shifts' mean size"}, "clean_face's_top_atoms'_binding_energies_in_r²SCAN_eV": ["Ta bonded to 5 O, 3.6 Å deep: 30.95", "Ta bonded to 6 O, 2.8 Å deep: 30.89"], "structure": {"about": "In Å, with z along the outward normal. The atoms with lines are numbered, and the rest of the species and the slab's nearest atoms follow.", "cell_ang": [[11.128, 0.0, 0.0], [-0.443, 11.412, 0.0], [0.0, 0.0, 23.0]], "atoms": ["S1 0.00 0.00 0.00", "C2 -0.44 -1.61 0.76", "C3 -1.59 -2.22 -0.01", "Ta4 1.21 -0.74 -2.48", "H -1.91 -3.14 0.48", "H -2.43 -1.53 -0.07", "H -1.29 -2.47 -1.03", "H -0.71 -1.41 1.80", "H 0.44 -2.25 0.72", "H 1.14 0.21 0.69", "O 1.94 -1.39 -4.07", "O -0.62 -0.28 -2.95", "O 1.32 1.15 -2.94", "O 1.18 -2.51 -1.64", "O 2.73 -0.34 -1.26", "H 6.61 -2.39 0.24", "O 6.26 -1.84 -0.47", "O 1.58 -4.73 0.13", "O 7.95 -1.45 -2.95", "O -0.81 -2.59 -3.92", "Ta -0.28 1.57 -3.95", "O 4.10 -1.02 1.31", "O 6.89 -4.08 -1.67", "Ta 2.26 -4.05 -1.53", "Ta 6.45 -2.42 -2.51", "H 3.72 -1.80 1.72", "O -0.47 -0.14 -5.42", "H -0.40 3.42 -0.37", "O 3.06 -3.59 -3.32", "O 9.50 -5.88 -1.74", "H 1.21 -5.64 0.15", "O 3.70 -2.88 -0.56"]}, "run_times": ["the ground state of a slab in VASP, in PBEsol and then r²SCAN and then HSE06, with its answer to a field (111 atoms): 2,514 s on 16 vCPUs (AMD EPYC).", "a core hole of a slab in VASP, in PBEsol and then r²SCAN and then HSE06, 4 runs (111 atoms): 646 to 1,428 s each on 16 vCPUs (AMD EPYC, Intel Xeon)."]}